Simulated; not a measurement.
{"material": "amorphous Si₅₂B₂₄P₁₇Zn₇ oxide", "family": "silicate glasses and oxynitrides", "design": {"base": "Si", "second": "Zn", "second_percent": 7, "third": "P", "third_percent": 17, "fourth": "B", "fourth_percent": 24, "nitrogen": 0}, "nominal_atomic_percent": {"B": 8.29, "O": 65.46, "P": 5.87, "Si": 17.96, "Zn": 2.42}, "method": "One cell of this glass, which learned potentials quenched from the melt and DFT then relaxed. One cell's values scatter about the glass's. Springs kept the hot anions from pairing. So fast a quench leaves more disorder than a real glass has, and the composition may really crystallise or unmix. VASP then calculated the cells in r²SCAN+rVV10 at one k-point, without spin. A cell counts as relaxed if no force is over 0.15 eV/Å. A learned potential proposes how the ions follow a strain or a field, and directions in which it slides are pinned. That can leave one cell's modulus a fifth too high. The moduli are Voigt's averages, an upper bound. Neighbours are counted within 1.32 times the cation's usual distance to its three nearest anions, and their means are over the cations. The mean bond length averages each kind of bond's median. The formation energy is from the elements' crystals and molecules, whose runs had their own cutoff and k-meshes, with no correction. The electrons' responses are plain r²SCAN's. The spectrum is of independent electrons on a finer mesh, with the empty bands raised by HSE06's shift. Tauc's line is fitted where α is 30,000 to 200,000 per cm, and no gap is given where it ends well below the cells' lowest transitions. The index is at 633 nm, from ε∞ in a finite field, with that spectrum's dispersion.", "check_against_measurements": {"summary": "Against measurements on dense films and bulk glasses of oxides and oxynitrides, this method's mean error, and its root-mean-square error in a change, were: density 1% low and 5% (45 cases); Young's modulus 18% low and 21% (29 cases); index 1% high and 3% (34 cases); dielectric constant κ 3% low and 37% (76 cases); Tauc gap 13% low and 23% (31 cases, and 1 with no value). Over amorphous materials of all sorts, they were 1% high and 2% for 50 bond lengths, and 1% high and 13% for 53 coordination numbers. No formation energy or thermal conductivity was compared.", "properties": {"density": {"bar": "met", "least_change_taken_as_resolved": "12%"}, "Young's modulus": {"bar": "missed, with an error in a change of 21% (23% among films), against a bar of 11% and 64% for predicting no change", "least_change_taken_as_resolved": "26%"}, "refractive index": {"bar": "missed, with an error in a change of 4.1% among films, against a bar of 3.5% and 19% for predicting no change", "least_change_taken_as_resolved": "7%"}, "dielectric constant κ": {"bar": "missed, with an error in a change of 37% (45% among films), against a bar of 15% and 90% for predicting no change", "least_change_taken_as_resolved": "57%"}, "Tauc gap": {"bar": "missed, with an error in a change of 23%, against a bar of 9% and 39% for predicting no change", "least_change_taken_as_resolved": "26%"}, "mean bond length": {"bar": "missed, with an error in a change of 2.7% among films, against a bar of 2% and 22% for predicting no change", "least_change_taken_as_resolved": "4%"}, "mean coordination number": {"bar": "missed, with an error in a change of 13% (15% among films), against a bar of 10% and 69% for predicting no change", "least_change_taken_as_resolved": "17%"}}}, "atoms_in_the_cell": {"B": 8, "O": 65, "P": 6, "Si": 18, "Zn": 2}, "density_g_per_cm3": 2.357, "youngs_modulus_gpa": 55.704, "mean_coordination": 3.794, "mean_bond_length_angstrom": 1.569, "formation_energy_ev_per_atom": -2.682, "static_dielectric_constant": 4.452, "refractive_index": 1.495, "tauc_gap_ev": 6.714, "bulk_modulus_gpa": 38.148, "shear_modulus_gpa": 22.164, "electronic_dielectric_constant": 2.212, "hse06_gap_between_levels_at_gamma_ev": 5.937, "failures": [], "structure_from_the_learned_potential": {"cubic_cell_side_angstrom": 11.228, "positions_angstrom": {"B": [[7.203, 7.855, 5.673], [2.086, 0.918, 3.551], [6.489, 6.477, 0.978], [2.377, 2.797, 7.853], [6.668, 2.043, 3.12], [9.003, 9.856, 11.01], [8.29, 3.874, 3.593], [10.092, 2.286, 2.94]], "O": [[0.47, 1.607, 10.177], [4.745, 5.445, 7.65], [2.232, 3.1, 9.215], [0.719, 6.489, 3.521], [6.064, 2.913, 10.904], [8.319, 5.178, 3.99], [7.627, 10.85, 7.44], [0.474, 10.766, 0.572], [7.596, 6.567, 1.798], [10.014, 1.289, 2.039], [7.171, 3.14, 3.734], [2.737, 9.87, 1.439], [7.17, 7.545, 4.245], [6.817, 5.303, 9.635], [2.891, 7.587, 4.272], [5.292, 1.965, 3.103], [1.17, 6.134, 6.689], [9.076, 5.12, 8.505], [2.38, 3.779, 6.936], [8.584, 7.751, 6.149], [6.767, 0.443, 5.183], [5.396, 4.928, 5.265], [4.677, 7.421, 9.402], [0.198, 1.643, 6.36], [6.358, 6.972, 6.522], [6.649, 0.713, 9.577], [10.818, 8.552, 4.846], [4.469, 0.645, 0.976], [11.212, 6.484, 9.018], [6.242, 7.572, 0.226], [7.783, 3.052, 8.937], [6.64, 9.204, 5.864], [1.255, 3.567, 0.268], [7.382, 1.189, 2.319], [8.83, 10.516, 9.786], [0.405, 8.815, 2.322], [6.596, 9.246, 9.335], [2.495, 1.492, 7.52], [0.523, 10.501, 9.129], [8.426, 1.839, 11.209], [9.848, 5.495, 11.111], [1.588, 8.353, 8.059], [2.694, 1.731, 2.61], [11.105, 3.866, 9.408], [1.418, 10.535, 6.632], [2.343, 1.147, 4.874], [0.167, 4.016, 5.581], [2.847, 5.923, 2.325], [4.634, 9.567, 10.932], [9.444, 8.622, 11.029], [2.385, 5.061, 4.602], [8.876, 10.251, 5.408], [1.272, 11.128, 3.174], [9.583, 7.28, 2.899], [4.083, 3.329, 1.135], [2.539, 6.069, 8.919], [10.442, 9.221, 7.305], [9.367, 3.421, 2.855], [10.99, 2.138, 3.999], [8.66, 10.573, 0.932], [7.049, 4.635, 7.175], [4.216, 4.835, 10.247], [9.213, 2.772, 5.742], [2.656, 0.067, 10.452], [5.811, 5.297, 1.037]], "P": [[10.633, 2.657, 5.458], [7.622, 4.583, 8.623], [0.968, 3.062, 10.122], [7.38, 10.559, 5.893], [5.846, 5.533, 6.503], [2.315, 6.381, 3.691]], "Si": [[8.599, 0.905, 1.306], [4.141, 5.956, 9.061], [0.678, 9.648, 7.775], [1.316, 6.777, 8.167], [10.275, 5.322, 9.615], [7.235, 2.097, 10.155], [4.186, 1.877, 1.978], [9.66, 8.906, 5.932], [5.165, 4.151, 0.121], [8.108, 6.632, 3.368], [1.045, 0.072, 10.392], [5.563, 8.439, 10.265], [3.652, 10.633, 0.337], [7.423, 10.605, 9.015], [11.023, 7.826, 3.44], [1.557, 4.767, 5.958], [1.64, 0.843, 6.285], [1.203, 10.137, 1.893]], "Zn": [[2.431, 4.456, 1.363], [9.327, 7.07, 0.731]]}}, "structure_relaxed_by_dft": {"cubic_cell_side_angstrom": 11.114, "positions_angstrom": {"B": [[7.088, 7.835, 5.608], [2.105, 0.923, 3.518], [6.459, 6.515, 0.875], [2.463, 2.77, 7.815], [6.613, 1.544, 3.582], [8.892, 9.739, 10.691], [8.155, 3.629, 3.583], [9.877, 1.998, 3.041]], "O": [[0.429, 1.592, 10.033], [4.691, 5.383, 7.574], [2.234, 3.07, 9.166], [0.815, 6.461, 3.641], [5.889, 2.92, 10.705], [8.019, 4.987, 3.731], [7.346, 10.934, 7.154], [0.482, 10.658, 0.579], [7.523, 6.742, 1.719], [9.799, 1.051, 2.083], [7.239, 2.752, 3.99], [2.771, 9.779, 1.408], [7.202, 7.43, 4.233], [6.674, 5.268, 9.521], [2.99, 7.689, 4.123], [5.212, 1.803, 3.317], [0.854, 5.857, 6.642], [8.964, 5.127, 8.468], [2.41, 3.739, 6.887], [8.408, 7.908, 6.225], [6.619, 0.554, 4.86], [5.366, 4.923, 5.176], [4.479, 7.426, 9.229], [0.347, 1.635, 6.468], [6.23, 6.982, 6.46], [6.502, 0.744, 9.393], [10.633, 8.53, 4.768], [4.535, 0.691, 1.029], [11.048, 6.492, 9.041], [6.209, 7.532, 0.025], [7.724, 3.044, 8.882], [6.449, 9.231, 5.584], [1.259, 3.485, 0.323], [7.227, 0.837, 2.479], [8.685, 10.432, 9.474], [0.429, 8.681, 2.275], [6.448, 9.18, 8.979], [2.696, 1.475, 7.481], [0.656, 10.324, 9.056], [8.168, 1.774, 0.111], [9.69, 5.437, 11.098], [1.466, 8.176, 7.76], [2.666, 1.747, 2.557], [11.007, 3.874, 9.358], [1.585, 10.416, 6.554], [2.381, 1.198, 4.826], [0.478, 3.726, 5.118], [2.844, 5.87, 2.334], [4.653, 9.578, 10.749], [9.457, 8.546, 10.679], [2.584, 5.208, 4.713], [8.699, 10.287, 5.193], [1.303, 10.994, 3.174], [9.559, 7.059, 2.875], [4.147, 3.359, 1.283], [2.436, 5.944, 8.726], [10.311, 9.452, 7.147], [9.316, 3.228, 2.93], [10.591, 1.691, 4.2], [8.441, 10.344, 0.75], [6.997, 4.643, 7.085], [4.1, 4.889, 10.228], [9.344, 2.977, 6.072], [2.676, 0.215, 10.405], [5.842, 5.313, 1.021]], "P": [[10.615, 2.556, 5.516], [7.531, 4.563, 8.547], [0.965, 3.034, 10.05], [7.214, 10.55, 5.641], [5.775, 5.514, 6.43], [2.42, 6.42, 3.698]], "Si": [[8.357, 0.721, 1.361], [4.025, 5.915, 8.957], [0.716, 9.583, 7.637], [1.173, 6.632, 8.033], [10.139, 5.293, 9.603], [7.095, 2.083, 10.07], [4.238, 1.879, 2.09], [9.516, 8.987, 5.839], [5.106, 4.179, 0.159], [8.024, 6.497, 3.266], [1.072, 0.094, 10.3], [5.469, 8.414, 10.011], [3.691, 10.611, 0.352], [7.257, 10.564, 8.747], [10.941, 7.724, 3.424], [1.588, 4.662, 5.855], [1.794, 0.851, 6.274], [1.235, 10.02, 1.879]], "Zn": [[2.407, 4.332, 1.48], [9.299, 7.131, 0.702]]}}, "run_times": ["melt and quench on the learned potential PET-MAD-S 1.6 (with VASP's single points, to correct its pressure), 6 runs (98 to 101 atoms): 5,895 to 13,423 s each on 4 vCPUs (AMD EPYC).", "r²SCAN+rVV10 relaxation in VASP, 6 runs (98 to 101 atoms): 655 to 2,079 s each on 16 vCPUs (AMD EPYC, Intel Xeon).", "r²SCAN response to a field in VASP, 4 runs (99 to 101 atoms): 833 to 2,782 s each on 16 vCPUs (AMD EPYC, Intel Xeon).", "r²SCAN+rVV10 force constants in VASP, 4 runs (99 to 101 atoms): 818 to 2,568 s each on 16 vCPUs (AMD EPYC, Intel Xeon).", "r²SCAN+rVV10 elastic constants in VASP, 6 runs (98 to 101 atoms): 1,675 to 3,442 s each on 16 vCPUs (AMD EPYC, Intel Xeon).", "HSE06 levels in VASP, 4 runs (99 to 101 atoms): 170 to 222 s each on 16 vCPUs (AMD EPYC, Intel Xeon).", "r²SCAN optical spectrum in VASP, 4 runs (99 to 101 atoms): 387 to 939 s each on 16 vCPUs (AMD EPYC).", "r²SCAN response to a field in VASP (again, by damped steps, as the Born charges had missed their sum rule), 3 runs (99 to 101 atoms): 1,057 to 5,117 s each on 16 vCPUs (AMD EPYC, Intel Xeon)."]}